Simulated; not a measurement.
{"material": "amorphous Si₉₀Y₁₀ oxynitride with 63% N", "nominal_atomic_percent": {"N": 37.63, "O": 22.1, "Si": 36.25, "Y": 4.03}, "how_its_cells_were_made": "The learned potential PET-MAD-S 1.6 cooled 6 melts of about 101 atoms (starting temperature 3500 to 4200 K) at 77 to 93 K/ps, with its pressure corrected to DFT's, to 45% of their starting temperature, and then to 300 K in a few ps. VASP, in r²SCAN+rVV10 without spin, then relaxed each glass's atoms and volume at 0 K. Springs kept the hot anions from pairing. So fast a quench leaves more disorder than a real glass has, and the composition may really crystallise or unmix.", "cell": "Number 6 of 6. One cell's values scatter about the glass's.", "atoms_in_the_cell": {"N": 38, "O": 23, "Si": 37, "Y": 4}, "structure": {"method": "A learned potential's quench, last relaxed in r²SCAN+rVV10 by our DFT code.", "cubic_cell_side_angstrom": 10.909, "positions_angstrom": {"N": [[6.22, 4.79, 0.15], [9.74, 7.89, 0.99], [1.52, 7.23, 5.55], [7.35, 0.44, 8.99], [3.08, 9.61, 1.51], [4.89, 2.6, 6.6], [5.07, 10.53, 10.75], [3.54, 3.77, 0.94], [3.84, 3.91, 8.88], [1.27, 3.62, 9.8], [0.14, 2.53, 7.17], [1.66, 7.46, 0.32], [6.14, 10.77, 6.73], [5.35, 6.05, 8.79], [0.8, 0.2, 6.09], [6.21, 3.18, 2.34], [0.03, 10.41, 0.27], [9.22, 0.38, 6.5], [2.77, 1.65, 10.79], [0.76, 8.67, 8.89], [0.03, 3.51, 4.39], [7.57, 9.68, 0.28], [7.22, 0.65, 2.45], [3.85, 1.48, 2.49], [0.99, 2.21, 2.01], [8.25, 1.68, 0.41], [6.02, 8.8, 8.86], [9.26, 8.85, 9.29], [0.98, 4.72, 7.01], [3.77, 5.17, 6.37], [5.59, 2.13, 10.84], [10.41, 6.31, 9.76], [2.47, 6.62, 8.38], [10.47, 7.06, 7.07], [10.72, 0.53, 8.9], [5.75, 1.26, 4.48], [7.32, 7.11, 10.69], [6.58, 3.16, 8.75]], "O": [[9.28, 10.08, 2.22], [0.76, 8.77, 2.53], [7.26, 9.56, 4.22], [0.22, 5.58, 1.58], [7.73, 6.14, 2.41], [7.95, 5.37, 8.87], [2.33, 2.56, 5.57], [3.17, 9.07, 9.69], [3.63, 0.3, 6.13], [4.83, 7.79, 0.17], [4.29, 3.6, 4.17], [7.77, 9.09, 7.03], [10.33, 0.78, 3.9], [9.13, 2.78, 2.66], [4.4, 1.26, 8.73], [9.82, 3.67, 9.14], [4.93, 10.01, 3.29], [5.16, 8.12, 6.22], [8.8, 4.88, 0.43], [2.37, 10.85, 3.95], [2.99, 7.3, 2.94], [10.16, 9.12, 4.92], [9.83, 6.76, 4.38]], "Si": [[0.11, 6.7, 0.46], [10.3, 7.66, 8.62], [5.29, 3.55, 0.86], [8.18, 10.91, 1.22], [2.26, 0.68, 5.41], [10.68, 0.93, 7.33], [2.08, 7.89, 9.55], [0.77, 3.42, 5.88], [5.06, 2.38, 3.39], [7.09, 1.9, 9.91], [0.43, 3.73, 8.36], [4.95, 2.73, 8.27], [6.35, 10.76, 3.68], [6.11, 9.03, 7.11], [1.27, 6.4, 7.04], [7.79, 10.74, 7.29], [10.59, 9.36, 1.47], [2.18, 8.16, 1.88], [6.5, 10.11, 9.86], [6.48, 4.8, 9.29], [7.65, 2.25, 2.02], [2.85, 3.41, 10.22], [10.74, 2.24, 3.27], [3.82, 5.5, 8.09], [10.27, 10.73, 5.22], [9.26, 5.06, 9.76], [3.54, 10.69, 2.78], [3.86, 3.62, 5.74], [5.81, 7.39, 9.8], [5.12, 0.98, 6.05], [4.33, 1.08, 10.36], [7.43, 5.78, 0.85], [2.65, 2.31, 1.56], [8.51, 8.32, 10.71], [10.71, 9.93, 9.58], [10.76, 7.61, 5.45], [4.04, 9.24, 0.14]], "Y": [[9.78, 5.02, 3.03], [8.49, 8.16, 3.3], [3.65, 7.12, 4.97], [0.06, 1.81, 10.74]]}}, "density": {"method": "The volume that VASP's r²SCAN+rVV10 gave after the learned potential's quench.", "known_error": "It was 4% from the measured density (root mean square) in 45 oxide glasses and dense films.", "g_per_cm3": 2.94}, "thermal_conductivity": {"method": "Calculated by the harmonic theory of Allen and Feldman, in r²SCAN+rVV10 without spin, by our plane-wave PAW DFT code. That relaxed the cell's atoms again at its volume, to 0.003 eV/Å, and found its force constants by perturbation theory, at 500 eV and Γ. They were interpolated to 4×4×4 wavevectors, with the long-ranged forces of the Born charges. A mode's diffusivity sums its couplings to the others by the heat flux, and we gave that sum's delta function a Gaussian's standard deviation of 1.7 meV, which is four spacings of the lower half of the modes. The modes have Bose–Einstein statistics, and the structure is frozen at every temperature. Anharmonicity, the long free paths of sound waves, any electrons' heat and a film's interfaces are left out.", "known_error": "It usually reads low, and it failed its check on films. For about 55 bulk oxide glasses at room temperature, it gave a median 0.8 of the measured value, and 0.65 to 1.1 for eight in ten. About a quarter of those were measured as diffusivities, which we multiplied by our own heat capacities. For 19 oxide and nitride films the median was 0.8 too, but that range was 0.5 to 1.6, and it predicted the changes between one laboratory's films no better than assuming none. In–Zn and In–Ga–Zn oxides read 0.45 to 0.75, and no oxide of Hf or Zr could be checked. Other temperatures are nearly unchecked, and the cold values can be much lower still, as Si₃N₄'s was at 100 K.", "at_300_k_w_per_m_k": 0.952, "along_x_y_and_z_at_300_k_w_per_m_k": [0.998, 0.933, 0.924], "by_temperature_w_per_m_k": {"100 K": 0.377, "150 K": 0.581, "200 K": 0.739, "250 K": 0.859, "300 K": 0.952, "400 K": 1.08, "500 K": 1.16, "600 K": 1.21}}, "dielectric_response": {"method": "Perturbation theory in r²SCAN+rVV10 by our DFT code, on a shifted 2×2×2 mesh, with the ions' part from the harmonic modes at Γ. One soft mode can dominate that part in a cell.", "known_error": "These weren't themselves checked against measurements. In 356 oxide cells both constants were a median 2% above those of a method in VASP, whose static constant erred by about 25% against measured oxides. That one was 1.6 to 1.8 times too high for five of nine films with much La or Zr, and only 0.4 to 0.6 of the four highest measured constants, those of Nb₂O₅, SrTa₂O₆, LaLuO₃ and a bismuth borate.", "electronic_dielectric_constant": 3.33, "static_dielectric_constant": 7.0, "mean_born_charges_e": {"N": -2.28, "O": -1.94, "Si": 3.15, "Y": 3.66}}, "run_times": ["r²SCAN+rVV10 relaxation, perturbation theory with a field and Allen–Feldman sums in our DFT code (102 atoms): 428 s on 16 vCPUs (AMD EPYC)."]}